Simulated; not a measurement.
{"formula": "Fe2CrCl8", "space_group": "Cm", "property": "refractive index and optical absorption", "method": {"name": "r²SCAN+U+rVV10 by independent particles, moved to HSE06's gap, without excitons, local fields, phonons or spin–orbit coupling", "program": "dft", "known_error": "We have no test on magnets, and in our tests on 54 other crystals with direct gaps over 1.2 eV, it missed the refractive index measured below the gap by 3% on average."}, "notes": ["In a magnet one shift for all transitions is crude, and those within an ion's own shell, which colour many such crystals, are missing. Local fields would lower the index and the absorption most for light polarised perpendicular to its chains.", "The onsets share the error of HSE06's gap. In our tests on 44 magnetic insulators of 3d metals, HSE06 missed the measured gap, mostly an edge of absorption, by 0.7 eV on average, and was usually too wide.", "Coordinates of k are in the reciprocal axes of the conventional cell.", "The remaining notes are on the crystal's structure and ground state.", "In our tests on five chlorides and bromides, the gap in r²SCAN with a U was up to 1.5 eV too narrow.", "r²SCAN+U+rVV10 can choose the wrong magnetic order, or give one to a crystal that really has none.", "With a U, an order of the d orbitals can distort a crystal far more than it really does."], "caution": "Some of these results are doubtful; see the notes after them.", "values": {"refractive_index_at_long_wavelengths": 2.01, "electronic_permittivity": 4.04, "refractive_index_at_589_nm": 2.2, "refractive_index_at_589_nm_by_polarisation": {"along b": 2.01, "along a": 2.12, "along c": 2.46}, "birefringence_at_long_wavelengths": 0.224, "birefringence_at_589_nm": 0.449, "abbe_number": null, "onset_of_direct_absorption_at_1_per_μm_eV": 1.35, "onset_above_band_gap_eV": 0.09, "onset_of_direct_absorption_at_10_per_μm_eV": 1.4, "direct_absorption_at_589_nm_per_μm": 2.1, "efficiency_of_an_ideal_solar_cell_0.5_μm_thick_by_direct_absorption_percent": 21.8}, "structure": {"cell": {"a": 13.233, "b": 6.968, "c": 5.962, "beta": 90.12}, "sites": [["Fe", "2a", 0, 0, 0], ["Fe", "2a", 0.3252, 0, 0.1641], ["Cr", "2a", 0.1583, 0, 0.5754], ["Cl", "2a", 0.31, 0, 0.7773], ["Cl", "2a", 0.4849, 0, 0.2653], ["Cl", "2a", 0.8441, 0, 0.9026], ["Cl", "2a", 0.9994, 0, 0.3765], ["Cl", "4b", 0.086, 0.2363, 0.8214], ["Cl", "4b", 0.2234, 0.2355, 0.3433]], "relaxed_in": "r²SCAN+U+rVV10 (U = 2.5 eV on Fe and 1 eV on Cr)", "starting_structure": "a calculated one from the Alexandria database"}, "ground_state": {"method": "r²SCAN+U+rVV10", "program": "dft", "energy_above_hull_meV_per_atom": 114, "magnetic_order": "ferrimagnetic", "kind_of_order_is_decided_in_this_method": false}, "notes_on_the_results": {"notes": ["Every transition is moved up by 0.46 eV, which makes the least direct gap 1.35 eV, as in HSE06. The band gap in HSE06 is 1.26 eV, and without phonons nothing is absorbed between the two.", "The transition across r²SCAN+U+rVV10's least direct gap, at a point near k = (0, 0.33, 0.5), is forbidden or nearly so: its Kane energy 2|p|²/m is under 0.01 eV. No transition at that point up to 3.0 eV higher has a mean Kane energy of 1 eV. But absorption is strong just above that gap, so the transition across the least direct gap doesn't describe the edge.", "The polarisations' onsets lie close together: their spread, from where one reaches 1 per μm to where all do, is 0.01 eV.", "Up to 8 eV, the mean ε₂, smoothed by 0.1 eV, has peaks of 1.8 at 1.4 eV, 2.1 at 3.5 eV, 2.8 at 5.4 eV and 1.9 at 6.7 eV.", "Light of 589 nm lies above the direct gap, so the index there is the real part of a complex one, which we haven't tested and which can change fast with the wavelength. The mean index rises by 0.1476 from 656 to 486 nm, for an Abbe number of 8.1, which doesn't count, since the crystal absorbs at or near those wavelengths.", "Sunlight (AM1.5G) offers 37.2 mA/cm² above the band gap of 1.26 eV, of which a film 500 nm thick on a mirror, with no reflection at its front, absorbs 24.9 by direct transitions. With only the radiative loss of a perfect absorber with that gap, a film's efficiency would be 21.8%.", "The remaining notes are on the crystal's structure and ground state.", "The crystal's relaxation began in space group C2/m with 11 atoms in the primitive cell, and didn't keep that symmetry.", "The magnetic order is undecided, since the order that was lowest in rougher runs has no final run on this structure.", "The pattern of the opposed spins is in doubt, since the order that was lowest in rougher runs seems to lack a change of structure by which the ground state gained."]}, "run_times": {"this_property": ["HSE06 single point with band energies, 2 runs (11 atoms, 30 k-points, bands at 5 k-points, spin-polarised): 54 to 66 s each on 16 vCPUs (Intel Xeon).", "PBEsol+U single point, 2 runs (11 atoms, 15 k-points, spin-polarised): 7 to 8 s each on 4 vCPUs (AMD EPYC).", "PBEsol+U search for the lowest filling of the orbitals (11 atoms, 15 k-points, spin-polarised, light settings): 23 s on 4 vCPUs (AMD EPYC).", "r²SCAN+U+rVV10 single point with independent-particle optics (11 atoms, 160 k-points, 80-point k-mesh for the optics, 120 bands, k·p interpolation between the k-points, spin-polarised): 40 s on 16 vCPUs (Intel Xeon).", "r²SCAN+U+rVV10 single point with independent-particle optics (11 atoms, 160 k-points, 1 k-point for the optics, 32 empty bands, spin-polarised): 73 s on 16 vCPUs (Intel Xeon).", "Together these used 65 vCPU-minutes."]}}